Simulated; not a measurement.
{"formula": "Na2LiUBr6", "space_group": "P2_1/c", "property": "electric field gradients and quadrupole couplings", "method": {"name": "r²SCAN+U (U = 1 eV on uranium)", "program": "dft", "known_error": "In our tests on 74 crystals, none a known magnet or with a U, 83 quadrupole couplings lay typically 10% from the measured ones, but small ones can be far off, and in four salts with nearly degenerate d orbitals Fe's Mössbauer splittings were mostly 1.6 to 3 times too large."}, "notes": ["The gradients are for atoms at rest. Vzz is the tensor's principal value of largest size. A coupling is the size of eQVzz/h, for the isotope's tabulated quadrupole moment Q (Stone, IAEA, INDC(NDS)-0833, 2021). A site's number counts its element's sites in the structure's order.", "Spin–orbit coupling is left out, which can move the gradients at and beside U. In our tests it moved some heavy elements' by next to nothing, and Bi's in Bi₂Se₃ by over half.", "The gradients are those of the magnetic state, whose order, uneven filling of the orbitals or slight distortion can give a site a gradient or an asymmetry that the structure's symmetry forbids. Where it makes a site's atoms differ, the largest is given. An NQR line leaves out the hyperfine field of that order, which would split it.", "The remaining notes are on the crystal's structure and ground state.", "The ground state's moments on uranium are the spins alone, without the orbital moments that spin–orbit coupling brings. The real moments on uranium, and their order, may be quite different, or they may vanish.", "In our tests on UO₂, CeO₂ and CeF₃, the gap in r²SCAN+U was about 1 to 3 eV too narrow (against the measured gaps in Chen and Kaltsoyannis, J. Phys. Chem. C 126, 11426, 2022; Lukens et al., Chemical Science, 2023; and Itoh et al., Journal of Luminescence, 2009).", "With spin–orbit coupling a gap in r²SCAN+U is usually too narrow, so it needn't be nearer the real one than the gap without.", "r²SCAN+U can choose the wrong magnetic order, or give one to a crystal that really has none."], "caution": "Some of these results are doubtful; see the notes after them.", "structure": {"cell": {"a": 7.112, "b": 7.604, "c": 12.723, "beta": 121.62}, "sites": [["Na", "4e", 0.1979, 0.0907, 0.7373], ["Li", "2a", 0, 0, 0], ["U", "2d", 0.5, 0, 0.5], ["Br", "4e", 0.0988, 0.1953, 0.4295], ["Br", "4e", 0.2346, 0.679, 0.4232], ["Br", "4e", 0.3964, 0.0568, 0.2474]], "relaxed_in": "r²SCAN+U (U = 1 eV on uranium)", "starting_structure": "a calculated one from the Alexandria database"}, "values": {"sites": {"Na": {"Vzz_1e21_V_per_m2": -0.43, "asymmetry": 0.95, "isotope": "23Na", "quadrupole_coupling_size_MHz": 1.08, "highest_NQR_line_MHz": 0.616}, "Li": {"Vzz_1e21_V_per_m2": 0.054, "asymmetry": 0.45, "isotope": "7Li", "quadrupole_coupling_size_MHz": 0.052, "highest_NQR_line_MHz": 0.027}, "U": {"Vzz_1e21_V_per_m2": null}, "Br1": {"Vzz_1e21_V_per_m2": 6.37, "asymmetry": 0.28, "Vzz_axis": "at 24° to its shortest bond (to Li)", "isotope": "79Br", "quadrupole_coupling_size_MHz": 47.6, "highest_NQR_line_MHz": 24.1}, "Br2": {"Vzz_1e21_V_per_m2": 7.85, "asymmetry": 0.31, "Vzz_axis": "towards a neighbouring U", "isotope": "79Br", "quadrupole_coupling_size_MHz": 58.6, "highest_NQR_line_MHz": 29.8}, "Br3": {"Vzz_1e21_V_per_m2": -6.86, "asymmetry": 0.78, "Vzz_axis": "at 80° to its shortest bond (to U)", "isotope": "79Br", "quadrupole_coupling_size_MHz": 51.2, "highest_NQR_line_MHz": 28.0}}}, "ground_state": {"method": "r²SCAN+U", "program": "dft", "energy_above_hull_meV_per_atom": 38, "magnetic_order": "ferromagnetic", "kind_of_order_is_decided_in_this_method": false}, "notes_on_the_results": {"notes": ["In 10²¹ V/m², Vzz comes out as −4.83 (asymmetry 0.65) at U. That isn't given as a value, since the f shell may be partly filled, and this calculation can't be relied on for which of its orbitals are filled.", "By Löwdin's projections, Br1's p orbital along the axis of Vzz holds 1.79 electrons, and the two across it 1.87 each on average; Br2's p orbital along the axis of Vzz holds 1.78 electrons, and the two across it 1.88 each on average; Br3's p orbital along the axis of Vzz holds 1.89 electrons, and the two across it 1.83 each on average. These counts move charge from anions to cations, so they compare only between sites with like neighbours, and to about 0.03 electron. In our tests an imbalance of under 0.2 electron followed the gradient poorly.", "Where the asymmetry is near 1, Vzz's sign and axis say little.", "The remaining notes are on the crystal's structure and ground state.", "The magnetic order is undecided, since the lowest states are too close to rank with confidence. The spins lie 7.1 Å or more apart and hardly couple, so they would be paramagnetic at all but the lowest temperatures.", "The electrons with a U may settle in several states, and this is the lowest that a search found in this cell."]}, "run_times": {"this_property": ["r²SCAN+U single point with electric field gradients (20 atoms, 72 k-points, spin-polarised): 86 s on 16 vCPUs (Intel Xeon).", "r²SCAN+U single point (20 atoms, 72 k-points, spin-polarised): 32 s on 16 vCPUs (AMD EPYC).", "Together these used 31 vCPU-minutes."]}}